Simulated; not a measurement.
{"formula": "Cu6SnWS8", "space_group": "P-4m2", "property": "band gap", "method": {"name": "HSE06, without phonons or spin–orbit coupling, but for the values that name the coupling", "program": "dft", "known_error": "In our tests on nine compounds of Cu with an early transition metal, HSE06 was usually too wide, by 0.3 eV on average, and in two such oxides of Ag it was within 0.25."}, "notes": ["Whether the gap is direct is left open, since the calculated cell is nearly 8 copies of a smaller one, whose bands it folds together.", "The change that spin–orbit coupling makes to the gap is from HSE06 made self-consistent with it.", "The remaining notes are on the crystal's structure and ground state.", "The ground state's two gaps alone don't show whether spin–orbit coupling has inverted the bands.", "r²SCAN puts Cu's and Ag's filled d levels too high, so such a compound's gap is typically 0.6 to 1.1 eV too narrow, and can close."], "structure": {"cell": {"a": 7.567, "c": 5.236}, "sites": [["Cu", "2g", 0, 0.5, 0.4933], ["Cu", "4h", 0.249, 0.249, 0], ["Sn", "1c", 0.5, 0.5, 0.5], ["W", "1d", 0, 0, 0.5], ["S", "4j", 0.2432, 0, 0.7449], ["S", "4k", 0.2349, 0.5, 0.7626]], "relaxed_in": "r²SCAN", "starting_structure": "a calculated one from the Materials Project"}, "values": {"band_gap_eV": 0.58, "gap_type": null, "least_direct_gap_eV": null, "band_gap_with_spin_orbit_eV": 0.6}, "ground_state": {"method": "r²SCAN", "program": "dft", "energy_above_hull_meV_per_atom": 51, "band_gap_eV": 0.0, "band_gap_with_spin_orbit_eV": 0.05, "magnetic_order": "none"}, "notes_on_the_results": {"notes": ["The structure was relaxed as a metal's, since r²SCAN leaves it no gap.", "The remaining notes are on the crystal's structure and ground state.", "The crystal lies 51 meV per atom above another structure of this formula, one from OQMD in space group F-43m."]}, "run_times": {"this_property": ["HSE06 single point with band energies, 6 runs (16 atoms): from 31 s (16 k-points, bands at 3 k-points) to 2.8 min (54 k-points, bands at 3 k-points) on 16 vCPUs (AMD EPYC), summing to 6.7 min.", "HSE06 single point, 3 runs (16 atoms): from 30 s (16 k-points) to 82 s (54 k-points) on 16 vCPUs (AMD EPYC), summing to 2.5 min.", "HSE06+SOC single point with band energies, 3 runs (16 atoms, 36 k-points): from 3.6 min (bands at 3 k-points) to 6.2 min (bands at 11 k-points) on 32 vCPUs (AMD EPYC), summing to 15 min.", "Together these used 11 vCPU-hours."]}}